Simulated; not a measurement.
{"formula": "Zn3TeSe2", "space_group": "Cc", "property": "point defect", "of": {"defect": "Zn vacancy", "site": ["Zn", "4a", 0.0215, 0.2409, 0.5016]}, "method": {"name": "HSE06 supercell at one k-point, with the atoms held where r²SCAN+rVV10 left them after a search in PBEsol, and corrected for its size", "program": "VASP 6.6.1, with our DFT code for the band gap and the permittivities, and pydefect 0.10.1 for the correction", "known_error": "This sort of defect wasn't checked systematically, but donors' levels deeper than 0.1 eV were 0.3 eV from measured ones on average, and anion vacancies' 0.5 eV."}, "notes": ["The remaining notes are on the crystal's structure and ground state.", "The gap in r²SCAN+rVV10 is typically 20 to 30% too narrow, by our tests.", "With spin–orbit coupling a gap in r²SCAN+rVV10 is usually too narrow, so it needn't be nearer the real one than the gap without."], "caution": "Some of these results are doubtful; see the notes after them.", "structure": {"cell": {"a": 7.088, "b": 12.278, "c": 7.086, "beta": 109.43}, "sites": [["Zn", "4a", 0, 0.0824, 0], ["Zn", "4a", 0.0215, 0.2409, 0.5016], ["Zn", "4a", 0.0264, 0.4066, 0.0202], ["Te", "4a", 0.3911, 0.0853, 0.1315], ["Se", "4a", 0.39, 0.2541, 0.6326], ["Se", "4a", 0.3912, 0.4172, 0.1319]], "relaxed_in": "r²SCAN+rVV10", "starting_structure": "a calculated one from the Alexandria database"}, "values": {"host_band_gap_eV": 2.27, "stable_charges": [2, 0, -2], "transition_levels": [{"charges": "+2/0", "above_valence_band_eV": 0.16, "below_conduction_band_eV": 2.11}, {"charges": "0/-2", "above_valence_band_eV": 0.55, "below_conduction_band_eV": 1.72}]}, "ground_state": {"method": "r²SCAN+rVV10", "program": "our DFT code", "energy_above_hull_meV_per_atom": 14, "magnetic_order": "none"}, "notes_on_the_results": {"notes": ["Charges from +2 to −2 were calculated, in a supercell of 48 atoms whose images lie 10.8 Å apart. There, at one mean-value k-point, away from Γ, VASP relaxed 33 defect structures with PBEsol, and then, with r²SCAN+rVV10, the best at each charge that the defect held. A relaxation stops, often at its first step in the second functional, once it is predicted to gain under 4 meV more in the first or 8 meV in the second, and that gain is counted. One that runs out of steps may have up to 50 meV left. The size correction (after Kumagai and Oba) uses a static permittivity of 9.8. Of three sites it is on the one that is lowest at a charge of −2, by 0.05 and 0.06 eV in PBEsol. Its other charges were started only there, and on another site its levels may differ.", "VASP then ran HSE06 on four of the defect's structures and on the perfect cell, with the atoms held. Those are the states that were stable in r²SCAN or might become so, and the hybrid hasn't tested any other charge. The valence-band top is the perfect cell's highest level, moved by r²SCAN's step from its k-point to the true top, and the gap of 2.3 eV is HSE06's by our DFT code. These values leave out spin–orbit coupling, which narrows the ground state's gap by 0.16 eV.", "As the Fermi level rises through the gap, the defect's charge goes from +2 to 0, then −2. (+2/0) lies 0.16 eV above the valence-band top and 2.11 eV below the conduction-band bottom. It takes more than one electron at once (negative U), and there the charge +1 lies 0.99 eV higher. (0/−2) lies 0.55 eV above the valence-band top and 1.72 eV below the conduction-band bottom. It takes more than one electron at once (negative U), and there the charge −1 lies 0.32 eV higher by a hydrogen-like estimate.", "Counting from the valence-band top, the study from r²SCAN+rVV10's energies, in the same gap, has (+2/0) at 0.06 eV; (0/−2) at 0.44 eV.", "At a charge of −2, its 3 nearest Se (at first 2.46 Å away) move about 0.1 Å inwards, and its nearest Te (at first 2.61 Å away) moves about 0.25 Å inwards. At a charge of 0, its 3 nearest Se (at first 2.46 Å away) move by 0.1 to 0.3 Å inwards, and its nearest Te (at first 2.61 Å away) moves about 0.75 Å inwards, and one Se and one Te have formed a bond of 2.68 Å. At a charge of +2, one Te atom nearby moves 2.9 Å, into the empty site, and then has 3 Se at 2.71 to 2.76 Å.", "At a charge of 0 or above, the vacancy's holes can bond the anions around it in many ways. So further starting structures brought those anions together, or moved one towards the empty site. The most promising new structures, if any, were also relaxed in r²SCAN+rVV10, and count where it finds them clearly lower. A still lower one isn't ruled out. That near the valence-band top, and at so high a charge, (+2/0) may not lie in the gap at all, given the error of the correction for the cell's size.", "At a charge of +2 it has in effect become Te on Zn's site beside a vacancy of Te. No barrier to that change was calculated, so a plain vacancy may persist, with other levels. Only the nearest neighbours are listed, so longer bonds may be left out."]}, "run_times": {"this_property": ["Our DFT code, r²SCAN single point (12 atoms, 36 k-points): 19 s on 4 vCPUs (Intel Xeon Platinum 8259CL).", "Our DFT code, r²SCAN single point (12 atoms, 135 k-points): 13 s on 16 vCPUs (Intel Xeon).", "Our DFT code, r²SCAN single point with band energies (12 atoms, 36 k-points, bands at 64 k-points): 9 s on 16 vCPUs (AMD EPYC).", "Our DFT code, r²SCAN single point with band energies, 2 runs (12 atoms): 10 s (36 k-points, bands at 5 k-points) and 36 s (4×4×4 k-mesh, bands at 4 k-points) on 4 vCPUs.", "Our DFT code, HSE06 single point (12 atoms, 36 k-points): 76 s on 16 vCPUs (AMD EPYC).", "Our DFT code, r²SCAN DFPT Γ-point phonons, permittivity and Born charges with their ground state (12 atoms, 60 k-points, 6×6×6 k-mesh for the density and further k-points of its own for the field's response): 10 s on one H100 GPU.", "pydefect, finite-size charge corrections, 25 runs: 2 to 3 s each on 4 vCPUs, summing to 70 s.", "Its runs, timed or not, include those on the perfect crystal, and the semilocal search for the defect's structures."]}}